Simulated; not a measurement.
{"material": "amorphous P₀.₈Sc₀.₂O₂.₃ on InP", "family": "amorphous insulators on silicon, germanium and other cubic channels", "design": {"channel": "InP", "host": "P", "guest": "Sc", "share": 0.2, "nitrogen": 0}, "what": "one periodic stack of amorphous P₀.₈Sc₀.₂O₂.₃ and InP(001), with two interfaces", "formula": "In48Sc9O118P77", "method": "A stack is periodic, with two abrupt interfaces on InP(001), and has no native oxide, interlayer, hydrogen or fixed charge. Both of the channel's faces end in In. The insulator has just enough extra anions to take the electrons of the faces' cut bonds. The insulator was melted and quenched between the faces by the learned potential PET-MAD, with every mass set to 25 u, under restraints that keep the channel whole, its back bonds free of anions, the anions apart and the film unpolarised. Then r²SCAN relaxed it for up to about eight steps at one k-point, with the channel's inner planes held, and lined up the two sides by the potentials at their atoms. The insulator's edges are medians over 5 cells of the glass alone, which PET-MAD quenched and r²SCAN relaxed. They are from PBE0 with 1/ε∞ of exact exchange, in one snapshot of PET-MAD's zero-point and 300 K vibrations. The channel's edges are HSE06's at r²SCAN's lattice, with the valence edge raised as spin–orbit coupling raises r²SCAN's. The code is our DFT code, but for the channel's lattice and spin–orbit shift and the glass's ε∞, which are VASP's.", "check_against_measurements": {"summary": "This method failed its check, against internal photoemission from one group on 12 channels and photoemission from seven groups on silicon. Between channels, a change in the insulator's conduction edge over the channel's valence edge was 0.68 eV off (root mean square), where 0.5 was allowed and predicting no change gives 0.70. A change of insulator was 0.69 eV off for electrons, against 0.64, and 0.87 for holes, against 0.92. Without silica, both were about twice as far off as predicting no change. Against internal photoemission, the conduction edges of insulators other than silica lay 0.5 eV too low on silicon, on average, and 0.5 eV too high on germanium. Barriers for holes were 0.7 eV too high on average, and Al₂O₃'s and HfO₂'s on silicon 0.9 to 2.3 eV too high. Nine of the alloy channels weren't compared, SiGe among them. The channel's gap, which the barrier for electrons subtracts, is unchecked, as are the density, the permittivity and the bonds.", "properties": {}}, "caveats": ["The potential feels no long-range field, and it sets where the ions near the interface end up, and so the interface's dipole. Melting eight pairs again in r²SCAN moved their mean barriers by up to 0.7 eV, and the standard errors leave that out.", "A stack has a gap if r²SCAN gives it over 0.3 eV at its one k-point. The others are averaged in, and the mean is unsound if they are the majority.", "By our own rule, a cell is partly crystallised if its cations' strongest Bragg peak is over half a perfect crystal's. Glassy ones have 0.15 to 0.4 of it, and some lie between.", "The hybrid's gaps of these glasses can miss those of real films by about 2 eV either way. Silica's is 9.9 eV against a measured 8.9 (Afanas'ev and Stesmans, 2000)."], "this_stack": {"electron_barrier_ev": 4.331, "hole_barrier_ev": 3.196, "r2scan_gap_at_one_k_point_ev": 1.461}, "mean_of_all_stacks": {"electron_barrier_ev": 4.974, "hole_barrier_ev": 2.552, "percent_with_a_gap": 70.0}, "partly_crystallised": false, "strongest_bragg_peak_of_the_cations": 0.163, "mean_atom_of_the_channel_faces": {"bonds_to_insulator_anions": 2.562, "bonds_to_insulator_cations": 0.125, "bonds_along_the_face": 0.0, "share_with_under_four_bonds": 0.0}, "largest_force_left_ev_angstrom": 0.15, "quench_ps": 13.8, "structure_from_learned_potential": {"lattice_angstrom": [[11.81, 0.0, 0.0], [0.0, 11.81, 0.0], [0.0, 0.0, 39.754]], "sites_fractional": [["In", 0.9689, 0.9931, 0.3709], ["In", 0.2327, 0.2404, 0.3591], ["In", 0.0002, 0.5065, 0.372], ["In", 0.2259, 0.7231, 0.3709], ["In", 0.4756, 0.9682, 0.3649], ["In", 0.787, 0.2931, 0.3728], ["In", 0.5177, 0.4935, 0.3759], ["In", 0.7681, 0.7549, 0.3644], ["P", 0.1169, 0.3846, 0.3302], ["P", 0.376, 0.1169, 0.3315], ["P", 0.1186, 0.8769, 0.3374], ["P", 0.377, 0.616, 0.337], ["P", 0.6321, 0.3765, 0.3335], ["P", 0.8641, 0.1303, 0.3329], ["P", 0.6229, 0.8662, 0.3309], ["P", 0.8857, 0.6253, 0.3291], ["In", 0.9949, 0.2471, 0.2961], ["In", 0.2433, 0.9928, 0.2965], ["In", 0.0058, 0.7561, 0.2957], ["In", 0.2533, 0.5029, 0.2964], ["In", 0.5056, 0.2517, 0.2971], ["In", 0.747, 0.0009, 0.2963], ["In", 0.4927, 0.7405, 0.2966], ["In", 0.7512, 0.5021, 0.296], ["P", 0.125, 0.125, 0.2599], ["P", 0.375, 0.375, 0.2599], ["P", 0.125, 0.625, 0.2599], ["P", 0.375, 0.875, 0.2599], ["P", 0.625, 0.125, 0.2599], ["P", 0.875, 0.375, 0.2599], ["P", 0.625, 0.625, 0.2599], ["P", 0.875, 0.875, 0.2599], ["In", 0.0, 0.0, 0.2228], ["In", 0.25, 0.25, 0.2228], ["In", 0.0, 0.5, 0.2228], ["In", 0.25, 0.75, 0.2228], ["In", 0.5, 0.0, 0.2228], ["In", 0.75, 0.25, 0.2228], ["In", 0.5, 0.5, 0.2228], ["In", 0.75, 0.75, 0.2228], ["P", 0.125, 0.375, 0.1857], ["P", 0.375, 0.125, 0.1857], ["P", 0.125, 0.875, 0.1857], ["P", 0.375, 0.625, 0.1857], ["P", 0.625, 0.375, 0.1857], ["P", 0.875, 0.125, 0.1857], ["P", 0.625, 0.875, 0.1857], ["P", 0.875, 0.625, 0.1857], ["In", 0.0, 0.25, 0.1485], ["In", 0.25, 0.0, 0.1485], ["In", 0.0, 0.75, 0.1485], ["In", 0.25, 0.5, 0.1485], ["In", 0.5, 0.25, 0.1485], ["In", 0.75, 0.0, 0.1485], ["In", 0.5, 0.75, 0.1485], ["In", 0.75, 0.5, 0.1485], ["P", 0.125, 0.125, 0.1114], ["P", 0.375, 0.375, 0.1114], ["P", 0.125, 0.625, 0.1114], ["P", 0.375, 0.875, 0.1114], ["P", 0.625, 0.125, 0.1114], ["P", 0.875, 0.375, 0.1114], ["P", 0.625, 0.625, 0.1114], ["P", 0.875, 0.875, 0.1114], ["In", 0.0072, 0.9971, 0.0753], ["In", 0.2576, 0.2445, 0.0735], ["In", 0.9935, 0.5068, 0.0764], ["In", 0.254, 0.752, 0.0719], ["In", 0.4959, 0.0035, 0.0734], ["In", 0.7434, 0.2526, 0.0727], ["In", 0.4929, 0.5011, 0.0729], ["In", 0.751, 0.7495, 0.0753], ["P", 0.1248, 0.3854, 0.043], ["P", 0.3956, 0.1405, 0.0354], ["P", 0.1431, 0.896, 0.0337], ["P", 0.3741, 0.6253, 0.0314], ["P", 0.6167, 0.3813, 0.0341], ["P", 0.8812, 0.1206, 0.0391], ["P", 0.6231, 0.8699, 0.0386], ["P", 0.8887, 0.6407, 0.0387], ["In", 0.0059, 0.2605, 0.0068], ["In", 0.2669, 0.0364, 0.9941], ["In", 0.0149, 0.7735, 0.9995], ["In", 0.2206, 0.5107, 0.9981], ["In", 0.5136, 0.2969, 0.9802], ["In", 0.7813, 0.9657, 0.0067], ["In", 0.5293, 0.7341, 0.9967], ["In", 0.748, 0.5249, 0.0044], ["O", 0.2884, 0.8116, 0.8871], ["O", 0.5729, 0.9612, 0.4082], ["O", 0.1912, 0.317, 0.5009], ["P", 0.3247, 0.0646, 0.8311], ["P", 0.7537, 0.5623, 0.4113], ["O", 0.8013, 0.5925, 0.9202], ["O", 0.7057, 0.5182, 0.4425], ["O", 0.5103, 0.8495, 0.8853], ["O", 0.8286, 0.4738, 0.391], ["P", 0.5765, 0.1033, 0.4754], ["O", 0.9991, 0.6638, 0.7132], ["O", 0.6483, 0.3672, 0.7615], ["Sc", 0.0551, 0.2197, 0.4893], ["P", 0.3178, 0.3975, 0.4207], ["O", 0.8905, 0.7164, 0.4798], ["O", 0.4161, 0.1553, 0.9612], ["O", 0.8351, 0.6525, 0.6731], ["O", 0.0181, 0.5533, 0.4676], ["O", 0.0604, 0.2482, 0.4419], ["P", 0.7261, 0.1023, 0.8686], ["O", 0.2802, 0.8096, 0.7684], ["O", 0.306, 0.1896, 0.8323], ["P", 0.7846, 0.4783, 0.5363], ["O", 0.5093, 0.4365, 0.9469], ["O", 0.8972, 0.9417, 0.4916], ["P", 0.6629, 0.1053, 0.9366], ["O", 0.6904, 0.8471, 0.9185], ["O", 0.9238, 0.9014, 0.553], ["P", 0.3428, 0.8394, 0.429], ["Sc", 0.8605, 0.8197, 0.4408], ["Sc", 0.4681, 0.2334, 0.8557], ["O", 0.4605, 0.7959, 0.955], ["O", 0.0265, 0.6849, 0.6484], ["O", 0.5277, 0.4972, 0.7207], ["O", 0.0787, 0.0542, 0.4883], ["O", 0.9342, 0.1043, 0.4125], ["O", 0.0957, 0.8939, 0.779], ["P", 0.0141, 0.7588, 0.8861], ["O", 0.6247, 0.1791, 0.8647], ["O", 0.731, 0.5603, 0.7399], ["P", 0.1555, 0.6975, 0.9429], ["O", 0.9016, 0.2464, 0.9635], ["O", 0.8406, 0.5295, 0.5031], ["O", 0.1831, 0.5156, 0.6722], ["P", 0.5246, 0.4599, 0.9097], ["O", 0.8681, 0.8423, 0.9783], ["O", 0.7258, 0.8764, 0.5248], ["O", 0.1239, 0.8569, 0.7087], ["P", 0.2159, 0.8765, 0.8643], ["O", 0.8175, 0.0679, 0.5367], ["Sc", 0.5573, 0.3321, 0.5143], ["O", 0.6126, 0.2196, 0.9407], ["O", 0.861, 0.8752, 0.3919], ["O", 0.6798, 0.5054, 0.6606], ["O", 0.1657, 0.1984, 0.9835], ["O", 0.7432, 0.2557, 0.4221], ["P", 0.8224, 0.6318, 0.5931], ["P", 0.9437, 0.6107, 0.494], ["O", 0.0888, 0.8681, 0.8766], ["O", 0.0921, 0.5242, 0.84], ["O", 0.3429, 0.3422, 0.4564], ["P", 0.0168, 0.2028, 0.4084], ["O", 0.6859, 0.8363, 0.4467], ["Sc", 0.7863, 0.7462, 0.9436], ["O", 0.3045, 0.9365, 0.4486], ["O", 0.765, 0.5905, 0.5608], ["P", 0.9519, 0.7075, 0.6818], ["O", 0.9173, 0.4477, 0.9818], ["Sc", 0.0348, 0.7742, 0.5529], ["O", 0.7074, 0.0531, 0.968], ["O", 0.8598, 0.3981, 0.5529], ["O", 0.5703, 0.5271, 0.7849], ["P", 0.1279, 0.7599, 0.6333], ["O", 0.2575, 0.5136, 0.4836], ["Sc", 0.1282, 0.7364, 0.748], ["P", 0.0525, 0.9185, 0.6837], ["P", 0.7849, 0.4822, 0.9031], ["O", 0.3557, 0.8598, 0.3897], ["O", 0.6623, 0.4566, 0.5274], ["O", 0.7108, 0.6331, 0.8421], ["O", 0.882, 0.2191, 0.4976], ["O", 0.7275, 0.3859, 0.9674], ["O", 0.5448, 0.9762, 0.4704], ["O", 0.2742, 0.7279, 0.4294], ["O", 0.1033, 0.6241, 0.3963], ["O", 0.5074, 0.1585, 0.5016], ["O", 0.7087, 0.1026, 0.483], ["P", 0.0354, 0.9335, 0.4841], ["O", 0.2913, 0.4085, 0.7207], ["P", 0.5752, 0.8917, 0.44], ["O", 0.9148, 0.7937, 0.9058], ["O", 0.8306, 0.6702, 0.4126], ["O", 0.2694, 0.0334, 0.9398], ["O", 0.1085, 0.8817, 0.6463], ["O", 0.6756, 0.9727, 0.8676], ["O", 0.0901, 0.854, 0.5092], ["O", 0.1313, 0.7596, 0.5958], ["P", 0.7631, 0.5808, 0.6471], ["O", 0.0086, 0.6334, 0.5265], ["O", 0.2362, 0.7104, 0.6488], ["O", 0.0247, 0.0372, 0.6826], ["O", 0.8952, 0.5626, 0.8137], ["P", 0.2149, 0.8875, 0.7909], ["O", 0.1295, 0.8182, 0.9525], ["O", 0.2732, 0.6525, 0.9378], ["O", 0.2207, 0.8272, 0.828], ["O", 0.0576, 0.6666, 0.7912], ["O", 0.8371, 0.4788, 0.8672], ["O", 0.4993, 0.5828, 0.9023], ["O", 0.8611, 0.3891, 0.9198], ["O", 0.9857, 0.7071, 0.8514], ["O", 0.9643, 0.3034, 0.3887], ["O", 0.3917, 0.3812, 0.5154], ["O", 0.3931, 0.5008, 0.4144], ["O", 0.2268, 0.6172, 0.728], ["P", 0.2768, 0.5742, 0.6497], ["O", 0.6946, 0.2364, 0.5317], ["O", 0.5376, 0.3359, 0.8176], ["O", 0.7296, 0.4313, 0.817], ["P", 0.2919, 0.3928, 0.4918], ["Sc", 0.4184, 0.7314, 0.9141], ["P", 0.8517, 0.3643, 0.9598], ["P", 0.6092, 0.9148, 0.8972], ["O", 0.1414, 0.3961, 0.9596], ["O", 0.3638, 0.5757, 0.6796], ["P", 0.7783, 0.1668, 0.5132], ["O", 0.8542, 0.5331, 0.6192], ["O", 0.9141, 0.7124, 0.5867], ["O", 0.3952, 0.1401, 0.8963], ["O", 0.5723, 0.0192, 0.9206], ["O", 0.3006, 0.5384, 0.6156], ["O", 0.0266, 0.8887, 0.4483], ["O", 0.1942, 0.4358, 0.4209], ["P", 0.6243, 0.2856, 0.4336], ["O", 0.0919, 0.674, 0.9064], ["O", 0.9349, 0.8386, 0.6804], ["O", 0.5579, 0.3412, 0.4063], ["O", 0.6614, 0.4418, 0.9], ["O", 0.4743, 0.8045, 0.4403], ["P", 0.2693, 0.5195, 0.7071], ["O", 0.4455, 0.0357, 0.8358], ["O", 0.2707, 0.0076, 0.7979], ["P", 0.0223, 0.607, 0.8228], ["O", 0.259, 0.2482, 0.9295], ["P", 0.6127, 0.409, 0.797], ["O", 0.6815, 0.6629, 0.9772], ["P", 0.6222, 0.5021, 0.7442], ["P", 0.7843, 0.5386, 0.8341], ["Sc", 0.1665, 0.5858, 0.4441], ["O", 0.2401, 0.0049, 0.8598], ["P", 0.8334, 0.9351, 0.5282], ["O", 0.727, 0.6759, 0.6186], ["P", 0.3421, 0.136, 0.9301], ["O", 0.7583, 0.1087, 0.9089], ["O", 0.115, 0.1497, 0.3871], ["O", 0.8263, 0.1156, 0.8482], ["O", 0.5651, 0.1586, 0.4398], ["O", 0.0982, 0.6256, 0.9716], ["P", 0.2231, 0.2995, 0.9644], ["O", 0.6581, 0.6061, 0.3856], ["O", 0.3392, 0.3044, 0.3952], ["O", 0.4694, 0.3756, 0.8865], ["O", 0.3256, 0.3499, 0.9835], ["O", 0.6155, 0.3349, 0.4684]]}, "structure_after_r2scan": {"lattice_angstrom": [[11.81, 0.0, 0.0], [0.0, 11.81, 0.0], [0.0, 0.0, 39.754]], "sites_fractional": [["In", 0.9649, 0.9877, 0.3725], ["In", 0.2358, 0.2443, 0.362], ["In", 0.0034, 0.5114, 0.373], ["In", 0.2276, 0.7226, 0.3711], ["In", 0.4679, 0.9626, 0.3678], ["In", 0.7915, 0.2904, 0.376], ["In", 0.5191, 0.4906, 0.3793], ["In", 0.765, 0.7521, 0.367], ["P", 0.1162, 0.384, 0.3317], ["P", 0.3749, 0.1164, 0.3336], ["P", 0.1188, 0.8769, 0.3385], ["P", 0.3786, 0.6127, 0.3383], ["P", 0.6334, 0.3737, 0.3364], ["P", 0.8633, 0.1281, 0.3345], ["P", 0.6196, 0.8655, 0.3335], ["P", 0.8843, 0.6266, 0.3304], ["In", 0.9943, 0.2461, 0.2969], ["In", 0.2438, 0.9939, 0.2971], ["In", 0.0052, 0.756, 0.2961], ["In", 0.2531, 0.5018, 0.297], ["In", 0.5062, 0.2516, 0.2981], ["In", 0.7452, 0.9992, 0.2971], ["In", 0.4923, 0.7399, 0.2973], ["In", 0.7496, 0.5001, 0.2971], ["P", 0.125, 0.125, 0.2599], ["P", 0.375, 0.375, 0.2599], ["P", 0.125, 0.625, 0.2599], ["P", 0.375, 0.875, 0.2599], ["P", 0.625, 0.125, 0.2599], ["P", 0.875, 0.375, 0.2599], ["P", 0.625, 0.625, 0.2599], ["P", 0.875, 0.875, 0.2599], ["In", 0.0, 0.0, 0.2228], ["In", 0.25, 0.25, 0.2228], ["In", 0.0, 0.5, 0.2228], ["In", 0.25, 0.75, 0.2228], ["In", 0.5, 0.0, 0.2228], ["In", 0.75, 0.25, 0.2228], ["In", 0.5, 0.5, 0.2228], ["In", 0.75, 0.75, 0.2228], ["P", 0.125, 0.375, 0.1857], ["P", 0.375, 0.125, 0.1857], ["P", 0.125, 0.875, 0.1857], ["P", 0.375, 0.625, 0.1857], ["P", 0.625, 0.375, 0.1857], ["P", 0.875, 0.125, 0.1857], ["P", 0.625, 0.875, 0.1857], ["P", 0.875, 0.625, 0.1857], ["In", 0.0, 0.25, 0.1485], ["In", 0.25, 0.0, 0.1485], ["In", 0.0, 0.75, 0.1485], ["In", 0.25, 0.5, 0.1485], ["In", 0.5, 0.25, 0.1485], ["In", 0.75, 0.0, 0.1485], ["In", 0.5, 0.75, 0.1485], ["In", 0.75, 0.5, 0.1485], ["P", 0.125, 0.125, 0.1114], ["P", 0.375, 0.375, 0.1114], ["P", 0.125, 0.625, 0.1114], ["P", 0.375, 0.875, 0.1114], ["P", 0.625, 0.125, 0.1114], ["P", 0.875, 0.375, 0.1114], ["P", 0.625, 0.625, 0.1114], ["P", 0.875, 0.875, 0.1114], ["In", 0.0047, 0.9979, 0.0749], ["In", 0.2584, 0.2431, 0.0737], ["In", 0.9947, 0.5058, 0.0766], ["In", 0.2534, 0.7505, 0.0723], ["In", 0.4966, 0.0026, 0.0739], ["In", 0.7456, 0.2502, 0.0722], ["In", 0.494, 0.4989, 0.073], ["In", 0.7505, 0.7513, 0.0746], ["P", 0.1231, 0.3828, 0.0428], ["P", 0.399, 0.1404, 0.0364], ["P", 0.1391, 0.8905, 0.0342], ["P", 0.3737, 0.6222, 0.0324], ["P", 0.6156, 0.3755, 0.0344], ["P", 0.8785, 0.1168, 0.0365], ["P", 0.6236, 0.873, 0.0372], ["P", 0.8894, 0.639, 0.0392], ["In", 0.0112, 0.2522, 0.0062], ["In", 0.2674, 0.0291, 0.9991], ["In", 0.0117, 0.7672, 0.9988], ["In", 0.2288, 0.5015, 0.9985], ["In", 0.5439, 0.2944, 0.9755], ["In", 0.7781, 0.9632, 0.0018], ["In", 0.5282, 0.7286, 0.9982], ["In", 0.7487, 0.5205, 0.0061], ["O", 0.2817, 0.8139, 0.8937], ["O", 0.5625, 0.9662, 0.4118], ["O", 0.1981, 0.3095, 0.5024], ["P", 0.2959, 0.0625, 0.8347], ["P", 0.7604, 0.5585, 0.4141], ["O", 0.7575, 0.5795, 0.9172], ["O", 0.7187, 0.5138, 0.446], ["O", 0.5079, 0.8395, 0.8852], ["O", 0.8348, 0.4717, 0.393], ["P", 0.5817, 0.1068, 0.4803], ["O", 0.9841, 0.6717, 0.7179], ["O", 0.5905, 0.4134, 0.7605], ["Sc", 0.0533, 0.2212, 0.4936], ["P", 0.3217, 0.406, 0.4216], ["O", 0.8744, 0.713, 0.484], ["O", 0.4451, 0.1531, 0.9621], ["O", 0.8188, 0.6799, 0.6789], ["O", 0.013, 0.5593, 0.4696], ["O", 0.0392, 0.2553, 0.447], ["P", 0.7183, 0.0822, 0.8589], ["O", 0.2657, 0.8128, 0.7724], ["O", 0.2794, 0.187, 0.8379], ["P", 0.7849, 0.4846, 0.543], ["O", 0.5099, 0.4303, 0.9438], ["O", 0.8883, 0.9404, 0.4972], ["P", 0.6829, 0.099, 0.9287], ["O", 0.6973, 0.831, 0.9144], ["O", 0.8913, 0.867, 0.5571], ["P", 0.3385, 0.8388, 0.4333], ["Sc", 0.8555, 0.8155, 0.4435], ["Sc", 0.4558, 0.216, 0.8556], ["O", 0.4738, 0.7828, 0.9539], ["O", 0.0082, 0.7242, 0.6548], ["O", 0.4572, 0.5747, 0.7356], ["O", 0.0684, 0.0557, 0.4904], ["O", 0.9493, 0.0963, 0.4143], ["O", 0.0731, 0.8676, 0.7892], ["P", 0.0169, 0.73, 0.8876], ["O", 0.6146, 0.1574, 0.8577], ["O", 0.6674, 0.6186, 0.753], ["P", 0.1583, 0.6847, 0.9451], ["O", 0.9235, 0.2694, 0.9612], ["O", 0.8457, 0.524, 0.5092], ["O", 0.176, 0.5468, 0.669], ["P", 0.5074, 0.4467, 0.9059], ["O", 0.863, 0.8307, 0.9774], ["O", 0.703, 0.8803, 0.5244], ["O", 0.1118, 0.8641, 0.7186], ["P", 0.2075, 0.8698, 0.8693], ["O", 0.8108, 0.0557, 0.544], ["Sc", 0.5619, 0.3328, 0.5195], ["O", 0.6304, 0.2125, 0.9326], ["O", 0.8572, 0.8733, 0.3948], ["O", 0.6295, 0.5961, 0.6621], ["O", 0.1723, 0.1906, 0.9861], ["O", 0.7514, 0.2586, 0.4262], ["P", 0.8307, 0.6316, 0.5978], ["P", 0.9398, 0.6125, 0.4971], ["O", 0.0794, 0.848, 0.8794], ["O", 0.0619, 0.4788, 0.84], ["O", 0.3442, 0.342, 0.4564], ["P", 0.0232, 0.2026, 0.4121], ["O", 0.6817, 0.8393, 0.4483], ["Sc", 0.7798, 0.7284, 0.9434], ["O", 0.3019, 0.9438, 0.4493], ["O", 0.7649, 0.6036, 0.5654], ["P", 0.936, 0.7314, 0.6889], ["O", 0.8946, 0.4815, 0.9712], ["Sc", 0.032, 0.7743, 0.5579], ["O", 0.745, 0.0561, 0.959], ["O", 0.8564, 0.41, 0.563], ["O", 0.5228, 0.544, 0.7981], ["P", 0.1069, 0.8062, 0.6411], ["O", 0.2544, 0.5086, 0.4851], ["Sc", 0.1203, 0.7257, 0.7523], ["P", 0.0371, 0.9391, 0.698], ["P", 0.7581, 0.4717, 0.8986], ["O", 0.3524, 0.8468, 0.3933], ["O", 0.6633, 0.4601, 0.5342], ["O", 0.7042, 0.6406, 0.841], ["O", 0.886, 0.2135, 0.5088], ["O", 0.7295, 0.3606, 0.9716], ["O", 0.5476, 0.9809, 0.4743], ["O", 0.2716, 0.729, 0.4378], ["O", 0.1063, 0.6289, 0.3983], ["O", 0.511, 0.1614, 0.5063], ["O", 0.7126, 0.1051, 0.4896], ["P", 0.025, 0.9346, 0.4893], ["O", 0.2949, 0.4186, 0.7094], ["P", 0.5705, 0.8962, 0.4433], ["O", 0.9159, 0.7522, 0.9081], ["O", 0.8352, 0.6678, 0.4151], ["O", 0.2931, 0.0238, 0.9464], ["O", 0.0869, 0.9211, 0.6587], ["O", 0.6709, 0.9524, 0.8627], ["O", 0.0806, 0.8654, 0.5168], ["O", 0.1049, 0.8195, 0.604], ["P", 0.7389, 0.6309, 0.6503], ["O", 0.0113, 0.641, 0.5277], ["O", 0.2174, 0.7532, 0.6546], ["O", 0.0098, 0.0565, 0.7032], ["O", 0.8819, 0.5592, 0.8116], ["P", 0.1957, 0.8784, 0.7968], ["O", 0.1246, 0.8051, 0.953], ["O", 0.2789, 0.6453, 0.9422], ["O", 0.2242, 0.8205, 0.8334], ["O", 0.0652, 0.6339, 0.7935], ["O", 0.8184, 0.4742, 0.8639], ["O", 0.4788, 0.5682, 0.898], ["O", 0.8328, 0.38, 0.9164], ["O", 0.9952, 0.679, 0.8527], ["O", 0.9696, 0.2945, 0.3893], ["O", 0.3965, 0.3813, 0.5155], ["O", 0.3961, 0.5113, 0.4184], ["O", 0.2196, 0.6177, 0.728], ["P", 0.2628, 0.6204, 0.6486], ["O", 0.6954, 0.2336, 0.5398], ["O", 0.5208, 0.3322, 0.8182], ["O", 0.7051, 0.4404, 0.8137], ["P", 0.2948, 0.3889, 0.4922], ["Sc", 0.4175, 0.7224, 0.9142], ["P", 0.8479, 0.3717, 0.9568], ["P", 0.6131, 0.9, 0.8946], ["O", 0.1505, 0.385, 0.9604], ["O", 0.3554, 0.6093, 0.6769], ["P", 0.7784, 0.1616, 0.5217], ["O", 0.8156, 0.5424, 0.6282], ["O", 0.9488, 0.6646, 0.592], ["O", 0.4032, 0.1227, 0.8986], ["O", 0.5887, 0.0074, 0.9182], ["O", 0.2843, 0.6035, 0.613], ["O", 0.0191, 0.8804, 0.4547], ["O", 0.1967, 0.4392, 0.4217], ["P", 0.6346, 0.2903, 0.4391], ["O", 0.1036, 0.6542, 0.9078], ["O", 0.9182, 0.8613, 0.6931], ["O", 0.5645, 0.3489, 0.4133], ["O", 0.6385, 0.4245, 0.892], ["O", 0.4705, 0.8089, 0.4454], ["P", 0.2689, 0.5359, 0.7028], ["O", 0.418, 0.0328, 0.8361], ["O", 0.2335, 0.0063, 0.803], ["P", 0.0134, 0.5763, 0.8232], ["O", 0.2751, 0.2347, 0.9333], ["P", 0.5772, 0.424, 0.7992], ["O", 0.679, 0.6555, 0.9795], ["P", 0.5594, 0.5585, 0.7554], ["P", 0.7687, 0.5417, 0.8313], ["Sc", 0.1652, 0.5884, 0.4466], ["O", 0.2203, 1.0, 0.8652], ["P", 0.815, 0.9246, 0.5316], ["O", 0.7536, 0.7201, 0.6188], ["P", 0.3617, 0.1262, 0.9338], ["O", 0.7663, 0.098, 0.8977], ["O", 0.1374, 0.1637, 0.3971], ["O", 0.8092, 0.0894, 0.8347], ["O", 0.5745, 0.1637, 0.4449], ["O", 0.1015, 0.6143, 0.9739], ["P", 0.2335, 0.2903, 0.9667], ["O", 0.6616, 0.6014, 0.3894], ["O", 0.3507, 0.3238, 0.3935], ["O", 0.4449, 0.3572, 0.8865], ["O", 0.3329, 0.3417, 0.9866], ["O", 0.6308, 0.3346, 0.4748]]}, "definitions": "The barrier for holes is the channel's valence edge less the insulator's, and that for electrons is the insulator's conduction edge less the channel's. By our own rule, the glass's valence edge passes over one filled level for every 20 anions, which in oxides usually puts it 0.2 to 0.7 eV under the highest, and with nitrogen can put it further. Its conduction edge passes over up to as many empty levels that are spread over fewer than ten atoms.", "run_times": ["r²SCAN and HSE06 on the channel's crystal in our DFT code (8 atoms): 28 s on 16 vCPUs (AMD EPYC).", "melt, quench and vibrations of the glass with PET-MAD, 6 runs (112 atoms): 2,142 to 3,061 s each on 4 vCPUs (AMD EPYC).", "r²SCAN relaxation of the glass in our DFT code, 5 runs (112 atoms): 196 to 743 s each on 16 vCPUs (AMD EPYC, Intel Xeon).", "levels of the glass in our DFT code, once with HSE06 and twice with dielectric-dependent PBE0, 5 runs (112 atoms): 290 to 446 s each on 16 vCPUs (AMD EPYC, Intel Xeon).", "r²SCAN relaxation of the glass in our DFT code, with no result: 1,686 s on 16 vCPUs (Intel Xeon).", "melt and quench of the insulator on the channel with PET-MAD, 10 runs (252 atoms): 598 to 1,652 s each on 16 vCPUs (AMD EPYC, Intel Xeon).", "r²SCAN relaxation of the stack in our DFT code, 10 runs (252 atoms): 284 to 575 s each on 16 vCPUs (AMD EPYC, Intel Xeon)."]}